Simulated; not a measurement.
{"formula": "CaSiO3", "space_group": "C2/c", "property": "Seebeck coefficient against doping and temperature", "of": {"carriers": "holes"}, "method": {"name": "Boltzmann equation at a constant relaxation time, on HSE06's bands with spin–orbit coupling, as our own script fitted them to its levels and r²SCAN's", "program": "The DFT code and BoltzTraP2 26.3.1", "known_error": "In our only tests with gaps over 1 eV in r²SCAN, on three oxides and TiCoSb, whose gaps reach 2.2 eV, it fell short of all 14 measured coefficients, typically by a third. Our checks add no k-points between the lines that a note describes, so a value can occasionally be off by several times what they show, above all where many bands cross near an edge, as in a supercell."}, "notes": ["Each mass is that of one parabolic band with as many holes and the same conductivity or Seebeck coefficient.", "The values without an axis are for grains of all orientations side by side. In so low a symmetry the axes are the conductivity's principal ones, which are found anew at each doping and temperature.", "While one sign of carrier conducts, the coefficient depends on how the relaxation time changes with energy, and not on its length. The second set of values has scattering in proportion to the density of states, which in doped crystals missed measurements by more, nearly always falling short, and sometimes had the wrong sign.", "Doping only moves the Fermi level in the static crystal's bands, which is crude at 10²¹ per cm³. Phonon drag and polarons are left out, and whether the crystal can be so doped or so heated isn't calculated.", "The remaining notes are on the crystal's structure and ground state.", "A real form can lie above another if it is made at high pressure or temperature. DFT can also misrank two forms, as r²SCAN puts rutile above anatase, and hcp Co above bcc.", "The gap in r²SCAN is typically 20 to 30% too narrow, by our tests."], "caution": "Some of these results are doubtful; see the notes after them.", "structure": {"cell": {"a": 11.806, "b": 6.846, "c": 10.513, "beta": 111.26}, "sites": [["Ca", "4c", 0.25, 0.25, 0], ["Ca", "8f", 0.0869, 0.2407, 0.499], ["Si", "4e", 0, 0.8407, 0.25], ["Si", "8f", 0.1281, 0.4528, 0.2447], ["O", "4e", 0, 0.3581, 0.25], ["O", "8f", 0.0499, 0.0558, 0.8948], ["O", "8f", 0.1116, 0.3061, 0.7477], ["O", "8f", 0.1277, 0.4043, 0.096], ["O", "8f", 0.2293, 0.3989, 0.3876]], "relaxed_in": "r²SCAN", "starting_structure": "a measured one from the Crystallography Open Database"}, "values": {"net_doping_per_cm3": [1e+18, 1e+19, 1e+20, 1e+21], "seebeck_coefficient_microvolt_per_K": {"300 K": [714, 516, 319, 138], "600 K": [787, 589, 391, 196], "900 K": [822, 623, 425, 227]}, "seebeck_coefficient_with_scattering_by_density_of_states_microvolt_per_K": {"300 K": [661, 463, 267, 94], "600 K": [746, 547, 350, 158], "900 K": [790, 592, 394, 198]}, "seebeck_coefficient_by_axis_microvolt_per_K": {"best conducting": {"300 K": [720, 522, 326, 150], "600 K": [798, 600, 402, 207], "900 K": [null, null, null, null]}, "second": {"300 K": [697, 499, 302, 129], "600 K": [773, 575, 376, 178], "900 K": [809, 611, 412, 215]}, "third": {"300 K": [715, 517, 319, 115], "600 K": [768, 570, 372, 178], "900 K": [810, 612, 414, 218]}}, "conductivity_over_relaxation_time_1e18_per_ohm_m_s": {"300 K": [0.0067, 0.067, 0.66, 5.9], "600 K": [0.0049, 0.049, 0.48, 4.4], "900 K": [0.0037, 0.037, 0.37, 3.5]}, "conductivity_over_relaxation_time_by_axis_1e18_per_ohm_m_s": {"best conducting": {"300 K": [0.011, 0.11, 1.1, 9.9], "600 K": [0.0087, 0.087, 0.87, 8.2], "900 K": [null, null, null, null]}, "second": {"300 K": [0.0047, 0.047, 0.46, 3.9], "600 K": [0.003, 0.03, 0.3, 2.7], "900 K": [0.0022, 0.022, 0.21, 2.0]}, "third": {"300 K": [0.0044, 0.044, 0.44, 3.7], "600 K": [0.0029, 0.029, 0.29, 2.5], "900 K": [0.0021, 0.021, 0.2, 1.9]}}, "fermi_level_below_the_valence_band_top_eV": {"300 K": [-0.15, -0.09, -0.03, 0.04], "600 K": [-0.37, -0.25, -0.13, 0.0], "900 K": [-0.6, -0.42, -0.24, -0.05]}, "conductivity_mass_in_electron_masses": {"300 K": [4.2, 4.2, 4.3, 4.8], "600 K": [5.8, 5.8, 5.8, 6.3], "900 K": [7.6, 7.6, 7.6, 8.2]}, "seebeck_mass_in_electron_masses": {"300 K": [5.5, 5.5, 5.5, 5.4], "600 K": [4.9, 4.9, 4.8, 4.6], "900 K": [4.2, 4.2, 4.2, 4.0]}, "highest_power_factor_over_relaxation_time_1e10_W_per_m_K2_s": {"300 K": 11, "600 K": 17, "900 K": 18}, "doping_at_that_power_factor_per_cm3": {"300 K": 7e+20, "600 K": 1e+21, "900 K": 1e+21}, "seebeck_coefficient_at_that_power_factor_microvolt_per_K": {"300 K": 160, "600 K": 196, "900 K": 227}, "gap_of_these_bands_eV": 6.54}, "ground_state": {"method": "r²SCAN", "program": "dft", "energy_above_hull_meV_per_atom": 17, "magnetic_order": "none"}, "notes_on_the_results": {"notes": ["The bands are r²SCAN's, corrected by a fit to HSE06's own levels at 36 k-points. Near the edges the fit misses a point that is left out of it by about 1 meV, on average.", "The bands have a gap of 6.54 eV, against a gap of 5.46 eV in r²SCAN with spin–orbit coupling.", "Within 0.3 eV of their top, the valence bands have maxima at a point near k = (0.11, 0, 0.28) (2 valleys), at Γ (one valley, 0.15 eV lower), at a point near k = (0, 0.42, 0) (2 valleys, 0.22 eV lower) and at a point near k = (0.29, 0.4, −0.28) (4 valleys, 0.29 eV lower). Here k is in the reciprocal axes of the conventional cell. Valleys with a barrier of under 15 meV between them count as one. Where two bands cross, the interpolation can make the crossing look like a valley.", "The sums count the calculated bands' states within 1.2 eV of the band edges, with BoltzTraP2's limit on the Fermi function's argument (fd._FD_XMAX) set to 60. For the second set, our script finds the mean squared velocity at each energy in bins of 0.005 meV, on up to eight randomly shifted k-meshes.", "BoltzTraP2 interpolated the bands from 468 k-points that symmetry leaves distinct, and misses further points near the edges by about 1 meV. The crystal's lattice planes lie up to 9.8 Å apart, so each k-point near a band edge was put on a line of 12 across the zone, at right angles to those planes. As a check, the sums were repeated with lines of half as many, and with a Fourier series that is smoother from one line to the next, each time with other random shifts. That changes the given tables of Seebeck coefficients and conductivities by 4% or less, with a coefficient's size taken as at least 86 μV/K and at most 500. Any that it changes by over 5%, or doesn't give, is null, as is an axis's coefficient wherever its conductivity is. So is any mass or power factor that rests on one, or itself changes by over 10%, or whose best doping isn't settled.", "The highest power factor is sought among the dopings of 10¹⁷ to 10²¹ per cm³ that give the coefficient the carriers' own sign, and leave the Fermi level within 0.5 eV of the gap. At 600 and 900 K it is still rising at one of those limits.", "The remaining notes are on the crystal's structure and ground state.", "The crystal lies 17 meV per atom above another structure of this formula, a measured one (COD 9005777) in space group P-1."]}, "run_times": {"this_property": ["r²SCAN+SOC single point with band energies, 9 runs (30 atoms, 24 k-points): from 24 s (bands at 6 k-points) to 5.6 min (bands at 76 k-points) on 16 vCPUs, summing to 17 min.", "Gaussian-process model of a hybrid's correction to the bands, 3 runs: 2 to 3 s each on 4 vCPUs (AMD EPYC), summing to 7 s.", "HSE06+SOC single point with band energies, 5 runs (30 atoms, 15 k-points, bands at 6 k-points, light settings): 1.7 to 2.2 min each on 32 vCPUs (AMD EPYC), summing to 10 min.", "BoltzTraP2, band interpolation and Boltzmann transport, 3 runs (30 atoms, 19 bands): from 30 s (468 irreducible k-points) to 36 s (297 irreducible k-points) on 4 vCPUs (AMD EPYC), summing to 1.7 min.", "BoltzTraP2, band interpolation and search for valleys (30 atoms, 19 bands, 168 irreducible k-points): 3 s on 4 vCPUs (AMD EPYC).", "Together these used 10 vCPU-hours."]}}